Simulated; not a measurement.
{"formula": "InAlP2", "space_group": "P-4m2", "property": "point defect", "of": {"defect": "O on P's site"}, "method": {"name": "r²SCAN supercell at one k-point, searched from several starting structures in PBEsol, corrected for its size, and set against HSE06's band edges, with the energies of the states that are stable or nearly so from a larger supercell of 96 atoms", "program": "VASP 6.6.1, with our DFT code for the band edges and the permittivity, and pydefect 0.10.1 for the correction", "known_error": "Twenty donors' levels were 0.15 eV from measured ones on average, but the seven deeper than 0.1 eV were 0.4 off and the worst 1.4; formation energies were 0.5 eV off for Schottky and Frenkel pairs, nearly all in halides, and a like calculation of neutral oxygen vacancies was 0.8 eV off; those tests had no larger supercell."}, "notes": ["Charges from +1 to −1 were calculated, in a supercell of 48 atoms whose images lie 10.6 Å apart. There, at one mean-value k-point, away from Γ, VASP relaxed ten defect structures with PBEsol, and then, with r²SCAN, the best at each charge that the defect held. A relaxation stops, often at its first step in the second functional, once it is predicted to gain under 4 meV more in the first or 8 meV in the second, and that gain is counted. One that runs out of steps may have up to 50 meV left. The size correction (after Kumagai and Oba) uses a static permittivity of 10.9.", "O₂ is taken as no richer than at 1000 K and 1 bar, and all else is at 0 K.", "Only the nearest neighbours are listed, so longer bonds may be left out.", "The remaining notes are on the crystal's structure and ground state.", "The gap in r²SCAN is typically 20 to 30% too narrow, by our tests."], "caution": "Some of these results are doubtful; see the notes after them.", "structure": {"cell": {"a": 4.017, "c": 5.693}, "sites": [["In", "1a", 0, 0, 0], ["Al", "1c", 0.5, 0.5, 0.5], ["P", "2g", 0, 0.5, 0.2725]], "relaxed_in": "r²SCAN", "starting_structure": "a calculated one, made by putting other elements into a structure from the Materials Project or the Crystallography Open Database and relaxing it with the learned potential PET-OMat"}, "values": {"host_band_gap_eV": 2.27, "stable_charges": [1, -1], "further_charges_may_be_stable": true, "transition_levels": [{"charges": "+1/-1", "above_valence_band_eV": 1.05, "below_conduction_band_eV": 1.22}], "formation_energy_with_fermi_level_at_valence_band_top_eV": {"+1": 1.69, "0": 2.84, "-1": 3.8}, "formation_energy_with_fermi_level_in_mid_gap_eV": 2.66, "growth_for_these_energies": {"favours_the_defect": "most", "chemical_potentials_from_elements_at_0_K_eV": {"O": -5.02, "P": -0.76}, "in_equilibrium_with": ["the phases into which the crystal would decompose, in its place", "elemental In", "solid InP from the Materials Project", "solid Al₂O₃ from the Materials Project"]}, "capture_of_a_carrier": {"charge_before": 0, "captures": "hole", "zero_phonon_line_eV": 1.15, "relaxation_energy_eV": 0.64, "mean_phonon_energy_meV": 23, "huang_rhys_factor": 27.9, "classical_barrier_to_nonradiative_capture_eV": 0.1, "emission_peak_if_radiative_eV": 0.51, "emission_width_at_300_K_eV": 0.44}}, "ground_state": {"method": "r²SCAN", "program": "our DFT code", "energy_above_hull_meV_per_atom": 14, "magnetic_order": "none"}, "notes_on_the_results": {"notes": ["Aligned by the mean electrostatic potential, HSE06's valence-band top lies 0.28 eV below r²SCAN's, and its conduction-band bottom 0.08 eV above r²SCAN's, whose gap is 1.92 eV with the supercell's settings. Unless it is said below, a deep level stays put while those edges move, so its depth changes by that edge's shift.", "With r²SCAN, VASP also relaxed the states that are stable or nearly so in a larger supercell, of 96 atoms whose images lie 13.9 Å apart, and corrected them likewise. That changed their energies by +0.06 eV at +1, +0.05 eV at 0 and +0.10 eV at −1. The results include those changes, while the structures, the relaxation that follows a capture and any other state's energy are the first cell's. Counting from the valence-band top, the first cell alone gave (+1/−1) at 1.04 eV.", "The level (+1/−1) takes more than one electron at once, but there the charge 0 lies 0.10 eV higher, so near that a negative U isn't shown.", "At a charge of +1, it has 2 Al at 1.84 Å, where P had 2 Al at 2.39 Å and 2 In at 2.54 Å (of which 2 In are now 2.90 to 2.98 Å away), and lies 0.4 Å off the site. At a charge of −1, it has 2 Al at 1.76 Å, where P had 2 Al at 2.39 Å and 2 In at 2.54 Å (of which 2 In are now 2.93 to 2.97 Å away), and lies 0.9 Å off the site.", "These energies put the crystal 14 meV per atom above its competing phases of other formulas, which is within the functional's error, so it is taken as level with them, which narrows the chemical potentials' range or fixes them.", "At a charge of 0 the defect can capture a hole from the valence-band top, which frees 1.15 eV. The atoms then move, by 6.1 amu^½ Å in mass-weighted distance, and give 0.64 eV to phonons, so the emission peaks at 0.51 eV. Of that relaxation, 0.07 eV is the correction for the cell's size, mostly for the ions' polarisation beyond it. The motion and its forces are only those within the cell. By the forces that set off that motion, the phonons' mean energy is 23 meV, and so the Huang–Rhys factor is 28. That makes the band 0.29 eV wide at half its height in the cold, and 0.44 eV at 300 K. The two states' parabolas cross 0.10 eV up, which is the classical barrier to capture without light. Any error in HSE06's gap passes into these energies. This capture is at the level (+1/0), 1.15 eV above the valence-band top and 1.12 eV below the conduction-band bottom. That isn't among the levels above, since the state at a charge of 0 misses being stable by 0.10 eV where it comes nearest. In that state, with one unpaired electron and 60% of the atoms' spin on two In and one O, it has 2 Al at 1.83 Å, where P had 2 Al at 2.39 Å and 2 In at 2.54 Å (of which 2 In are now 2.74 to 2.79 Å away), and lies 0.6 Å off the site. Stiff modes rule the phonons' mean energy, so the Huang–Rhys factor is a lower bound. In our tests in GaN, this method's emission peaks were 0.15 to 0.9 eV too low.", "These further numbers aren't settled. At a charge of 0 the search for a trapped hole found one that is bound by 0.88 eV, but only 23% of it lies on its leading atom. The distortion that traps the hole costs 0.60 eV, so that its light would peak at 0.79 eV.", "The remaining notes are on the crystal's structure and ground state.", "Another structure of this formula, one from Alexandria in space group I-42d, lies 14 meV per atom below the crystal."]}, "run_times": {"this_property": ["Our DFT code, r²SCAN single point (4 atoms, 96 k-points): 8 s on 4 vCPUs (Intel Xeon Platinum 8259CL).", "Our DFT code, HSE06 single point with band energies (4 atoms, 108 k-points, bands at 2 k-points): 9 s on 16 vCPUs (AMD EPYC).", "Our DFT code, r²SCAN single point with band energies (4 atoms, 245 k-points, bands at 4 k-points): 7 s on 4 vCPUs (AMD EPYC 7R43).", "Our DFT code, r²SCAN DFPT Γ-point phonons, permittivity and Born charges with their ground state (4 atoms, 150 k-points, 700-point k-mesh for the density and further k-points of its own for the field's response): 51 s on 4 vCPUs (Intel Xeon).", "pydefect, finite-size charge corrections, 17 runs: 2 s each on 4 vCPUs (AMD EPYC), summing to 34 s.", "Its runs, timed or not, include those on the perfect crystal, and any on an element, but not those behind its hull of competing phases."]}}